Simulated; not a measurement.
{"material": "amorphous SiO₂/largely crystalline HfO₂ with an oxide layer of 75% Tb and 25% P", "family": "dipole layers between amorphous silica and largely crystalline hafnia", "design": {"dopant": "Tb", "codopant": "P", "share": 25}, "added_cations_1e14_per_cm2": {"P": 1.81, "Tb": 5.44}, "method": "Learned potentials made this structure. NEP89 quenched the two films, and PET-MAD relaxed them, and then, with every mass set to 25 u, melted the middle of the stack at 5000 K, held it at 3200 K for 4.5 ps, cooled it to 1400 K in 9 ps and then to 100 K, and relaxed it. r²SCAN in our DFT code at 500 eV (PAW, Γ point, dipole correction) then relaxed it for up to 12 steps, towards 0.12 eV/Å. Atoms tagged 0 stayed where the potentials put them, and those tagged 2 moved as one body. The undoped stacks' and crystalline oxides' values were calculated beforehand in our DFT code, with the same PAW files. A threshold shift is the vacuum step of a blank, which is the same stack with a layer of HfO₂, less this stack's. The learned potential is poor for open 4f shells, so it melted Y in place of Tb, and only the DFT relaxation tells the two apart. There Tb is trivalent, with its 4f electrons held in the core, so their levels are left out of the gap. In trials with P alone, no chain of bonds joined the silica to the hafnia in 3 of 16 cells. The shift of such a cell is that of two separate faces with the oxide between them, and not of a bonded gate stack.", "check_against_measurements": "This method missed its check: for six elements, differences between mean shifts were 0.32 V off, where 0.25 was allowed and predicting no change gives 0.44. That supports a large change's direction, and not its size. The other quantities are unchecked. No measured shift was compared for P. No measured shift was compared for Tb.", "limits": "There is no silicon channel, gate metal or fixed charge, and the layer was put at the interface by hand. The potentials have no explicit long-range electrostatics. PET-MAD's energies favour large dipoles more than r²SCAN's do, so it probably exaggerates differences between layers. The slab's free faces can set its gap. The melt's height is fixed by an assumed volume for each oxide, which the added thickness mostly repeats.", "note": "This is one small glass. Its step scatters from glass to glass by 0.6 to 1.2 V, depending on the layer, so only the mean of many is a prediction. A state's shares are as our DFT code divides it among the atoms, and another division would give other shares.", "caution": "Some of these results are doubtful; see the notes after them.", "zero_of_the_shifts": "The blank only adds HfO₂ to HfO₂, which should shift nothing, yet its vacuum step lies 0.26 ± 0.05 V from that of the stack with no layer, for an unknown cause. So the zero of these shifts is unsure by about that much, and those from the blank were mostly more negative than the measured ones.", "threshold_shift_of_all_cells_V": {"mean": -0.314, "standard_error": 0.079, "cells": 126, "mean_from_the_stack_with_no_layer": -0.048}, "r2SCAN": {"vacuum_step_hafnia_less_silica_eV": -1.532, "slab_gap_eV": 4.007, "highest_filled_state_shares": {"O": 0.95, "Si": 0.03, "Hf": 0.0, "Tb": 0.01, "P": 0.0}, "lowest_empty_state_shares": {"O": 0.4, "Si": 0.0, "Hf": 0.59, "Tb": 0.01, "P": 0.0}, "threshold_shift_V": 0.736, "largest_force_left_eV_per_angstrom": 0.442, "dopants": {"P": {"effective_coordination_number": 3.9, "oxygen_bond_angstrom": 1.543, "share_of_its_oxygens_on_Si": 0.25, "share_of_its_oxygens_on_Hf": 0.12}, "Tb": {"effective_coordination_number": 5.12, "oxygen_bond_angstrom": 2.292, "share_of_its_oxygens_on_Si": 0.2, "share_of_its_oxygens_on_Hf": 0.56}}, "Si_O_Si_bridges": 45, "oxygens_on_one_Si": 6, "O_O_bonds": 0}, "structure_from_the_learned_potentials": {"cell_angstrom": [10.5, 10.5, 30.0], "elements": "O Si O O Si O O O Si O O O Si Si O O Si O O Si Si Si O O O O O O O Si Si O O Si O Si Si O Si O O O O O O O Si O O Si O Si O Si O Si O O O Si O O O Si O O Si Si O O O O O O Hf O O Hf O Hf O Hf O O Hf O O O O O O Hf O O Hf Hf O O Hf O Hf O O O O O O Hf Hf Hf O Hf O Hf Hf O Hf O O O O Hf O O O Hf Hf O O Hf O O O Hf O O Hf O O O Hf O O O O O O Tb Tb O P O Tb O Tb O O O Tb O P O O O O Tb", "tags": "1110100111100111100000000110110111001101000010001111101001101001000010112221222212112121221121211111221121111122211211221122122112221211122212211111111111111111111111", "positions_angstrom": [[0.454, 9.274, 13.092], [9.648, 9.822, 12.359], [5.961, 6.156, 9.4], [5.727, 4.44, 7.566], [2.906, 8.305, 11.231], [9.86, 3.636, 6.166], [4.069, 10.345, 7.904], [7.858, 7.688, 10.686], [10.17, 2.27, 11.916], [6.845, 3.799, 9.92], [6.48, 7.059, 12.865], [3.89, 1.062, 5.562], [5.192, 7.603, 6.35], [6.082, 0.503, 11.036], [0.816, 5.213, 10.585], [3.198, 5.753, 9.368], [1.637, 6.218, 9.564], [2.062, 2.992, 5.915], [9.553, 6.292, 6.324], [6.739, 4.906, 8.723], [4.602, 10.347, 6.359], [10.162, 10.208, 6.792], [0.714, 2.523, 8.102], [4.682, 3.587, 5.478], [3.867, 2.398, 7.821], [6.278, 9.474, 11.432], [2.667, 1.756, 12.783], [0.279, 1.008, 5.994], [8.807, 2.18, 9.129], [8.593, 8.7, 9.66], [3.622, 2.554, 6.201], [1.675, 7.652, 10.38], [4.869, 0.979, 11.97], [7.184, 8.241, 12.077], [6.201, 0.14, 6.527], [4.479, 6.776, 9.194], [2.801, 6.454, 13.727], [0.444, 1.676, 10.596], [4.22, 1.172, 8.846], [3.166, 1.453, 10.049], [7.399, 4.626, 5.59], [4.439, 8.884, 5.652], [8.222, 4.952, 8.037], [5.248, 6.187, 5.555], [5.663, 0.934, 9.511], [1.017, 6.368, 8.031], [5.783, 4.693, 5.973], [9.318, 7.638, 8.66], [2.286, 5.302, 12.734], [0.817, 4.907, 12.202], [2.772, 9.891, 11.45], [3.321, 0.902, 11.565], [9.682, 0.965, 12.721], [8.778, 4.847, 6.49], [2.943, 7.814, 12.799], [7.301, 9.563, 7.03], [8.658, 9.953, 6.251], [0.621, 3.356, 12.629], [4.185, 6.07, 14.394], [10.303, 7.266, 7.415], [7.345, 1.46, 11.254], [10.142, 0.188, 8.346], [4.367, 7.405, 7.72], [7.925, 2.694, 10.38], [7.586, 9.566, 8.632], [0.325, 8.695, 6.762], [10.347, 1.604, 9.113], [0.586, 2.57, 6.487], [8.977, 3.291, 11.453], [6.732, 8.081, 6.627], [9.49, 9.644, 10.689], [4.23, 7.885, 10.376], [8.749, 9.456, 22.508], [5.25, 6.734, 22.707], [1.751, 8.208, 24.093], [6.928, 5.576, 20.919], [3.492, 1.812, 24.516], [10.497, 0.371, 22.986], [5.243, 4.204, 22.51], [10.497, 5.62, 22.994], [4.777, 0.09, 18.558], [5.252, 8.207, 24.097], [3.854, 5.385, 20.744], [3.997, 0.904, 14.669], [6.998, 0.37, 22.994], [3.896, 8.104, 20.445], [6.996, 1.809, 24.522], [6.974, 0.29, 20.896], [10.5, 9.503, 24.46], [1.748, 6.733, 22.705], [10.013, 0.859, 16.419], [8.588, 1.523, 20.275], [1.746, 1.484, 22.701], [6.528, 2.517, 17.765], [8.744, 2.956, 24.098], [7.146, 4.365, 17.335], [3.413, 0.107, 20.848], [0.028, 4.781, 15.434], [5.376, 6.694, 19.881], [6.002, 5.289, 16.06], [1.744, 2.955, 24.094], [7.003, 9.503, 24.47], [2.351, 2.804, 15.007], [0.719, 8.725, 16.579], [3.499, 7.064, 24.516], [3.838, 8.725, 15.86], [7.228, 3.022, 20.497], [4.594, 10.433, 16.397], [10.454, 10.002, 17.818], [5.333, 3.745, 20.434], [10.496, 1.809, 24.518], [3.498, 5.62, 22.992], [8.749, 6.734, 22.706], [2.044, 8.86, 20.598], [2.894, 1.198, 18.888], [8.747, 1.486, 22.704], [7.873, 1.363, 16.86], [0.009, 5.404, 20.856], [3.502, 9.506, 24.468], [0.001, 7.061, 24.521], [1.567, 10.07, 19.073], [8.954, 8.774, 20.454], [5.255, 9.454, 22.512], [5.248, 1.482, 22.708], [1.846, 5.778, 18.005], [8.751, 8.207, 24.094], [6.997, 5.619, 22.995], [9.983, 0.091, 20.776], [9.398, 8.443, 18.508], [3.497, 0.37, 22.991], [6.987, 4.252, 24.471], [1.754, 9.455, 22.507], [8.655, 3.178, 16.513], [5.244, 2.958, 24.096], [6.538, 0.216, 16.03], [0.24, 8.028, 20.74], [5.317, 9.729, 20.284], [8.738, 4.206, 22.513], [7.002, 7.06, 24.522], [1.744, 4.204, 22.511], [8.764, 4.659, 20.299], [10.49, 4.252, 24.467], [3.493, 4.255, 24.468], [6.784, 8.243, 20.254], [5.656, 4.869, 18.825], [2.827, 0.785, 16.981], [5.054, 7.413, 18.144], [0.001, 6.664, 17.084], [0.608, 2.806, 16.36], [8.318, 9.074, 12.932], [9.517, 5.514, 14.486], [8.572, 0.492, 18.561], [1.838, 4.439, 19.789], [8.631, 5.356, 18.405], [3.919, 6.573, 16.573], [4.572, 3.241, 13.809], [1.535, 2.665, 18.4], [8.257, 4.731, 14.176], [6.073, 5.16, 13.875], [3.725, 2.759, 19.918], [3.465, 2.259, 14.117], [9.804, 2.999, 19.908], [1.898, 6.912, 14.995], [9.258, 6.82, 15.222], [10.237, 5.782, 13.084], [1.812, 9.1, 14.718]]}, "structure_after_r2SCAN": {"cell_angstrom": [10.5, 10.5, 30.0], "elements": "O Si O O Si O O O Si O O O Si Si O O Si O O Si Si Si O O O O O O O Si Si O O Si O Si Si O Si O O O O O O O Si O O Si O Si O Si O Si O O O Si O O O Si O O Si Si O O O O O O Hf O O Hf O Hf O Hf O O Hf O O O O O O Hf O O Hf Hf O O Hf O Hf O O O O O O Hf Hf Hf O Hf O Hf Hf O Hf O O O O Hf O O O Hf Hf O O Hf O O O Hf O O Hf O O O Hf O O O O O O Tb Tb O P O Tb O Tb O O O Tb O P O O O O Tb", "tags": "1110100111100111100000000110110111001101000010001111101001101001000010112221222212112121221121211111221121111122211211221122122112221211122212211111111111111111111111", "positions_angstrom": [[0.445, 9.31, 13.003], [9.621, 9.848, 12.323], [5.96, 6.156, 9.4], [5.727, 4.44, 7.566], [2.918, 8.32, 11.184], [9.86, 3.636, 6.166], [4.069, 10.345, 7.904], [7.838, 7.707, 10.683], [10.14, 2.306, 11.914], [6.82, 3.788, 9.908], [6.419, 7.108, 12.833], [3.89, 1.062, 5.562], [5.192, 7.603, 6.35], [6.069, 0.527, 11.025], [0.83, 5.205, 10.54], [3.21, 5.753, 9.382], [1.648, 6.222, 9.545], [2.062, 2.992, 5.915], [9.553, 6.292, 6.324], [6.739, 4.906, 8.723], [4.602, 10.347, 6.359], [10.162, 10.208, 6.792], [0.714, 2.523, 8.102], [4.682, 3.587, 5.478], [3.867, 2.398, 7.821], [6.236, 9.498, 11.413], [2.615, 1.885, 12.633], [0.279, 1.008, 5.994], [8.801, 2.17, 9.116], [8.585, 8.702, 9.652], [3.622, 2.554, 6.201], [1.684, 7.667, 10.346], [4.839, 1.019, 11.928], [7.152, 8.277, 12.058], [6.201, 0.14, 6.527], [4.479, 6.776, 9.194], [2.816, 6.451, 13.687], [0.432, 1.713, 10.602], [4.22, 1.172, 8.846], [3.109, 1.388, 9.993], [7.399, 4.626, 5.59], [4.439, 8.884, 5.652], [8.222, 4.952, 8.037], [5.248, 6.187, 5.555], [5.664, 0.97, 9.5], [1.017, 6.368, 8.031], [5.783, 4.693, 5.973], [9.318, 7.638, 8.66], [2.287, 5.292, 12.711], [0.813, 4.944, 12.156], [2.774, 9.893, 11.545], [3.296, 0.922, 11.518], [9.644, 0.99, 12.695], [8.778, 4.847, 6.49], [3.01, 7.779, 12.725], [7.301, 9.563, 7.03], [8.658, 9.953, 6.251], [0.542, 3.423, 12.648], [4.189, 6.045, 14.358], [10.303, 7.266, 7.415], [7.332, 1.475, 11.25], [10.142, 0.188, 8.346], [4.367, 7.405, 7.72], [7.913, 2.693, 10.355], [7.586, 9.566, 8.632], [0.325, 8.695, 6.762], [10.347, 1.604, 9.113], [0.586, 2.57, 6.487], [8.95, 3.313, 11.424], [6.732, 8.081, 6.627], [9.467, 9.666, 10.662], [4.24, 7.935, 10.325], [8.897, 10.043, 22.299], [5.398, 7.32, 22.498], [1.899, 8.794, 23.884], [7.106, 6.16, 20.698], [3.64, 2.399, 24.308], [10.645, 0.958, 22.778], [5.391, 4.791, 22.301], [10.645, 6.207, 22.784], [4.895, 0.492, 18.379], [5.4, 8.794, 23.888], [4.014, 5.86, 20.519], [3.78, 0.864, 14.48], [7.146, 0.956, 22.785], [4.076, 8.57, 20.228], [7.144, 2.396, 24.313], [7.098, 0.817, 20.684], [10.648, 10.09, 24.251], [1.896, 7.32, 22.496], [10.114, 1.167, 16.269], [8.551, 2.102, 19.859], [1.894, 2.07, 22.492], [7.201, 2.661, 18.146], [8.892, 3.543, 23.889], [7.349, 4.593, 17.252], [3.534, 0.588, 20.662], [0.044, 5.027, 15.305], [5.559, 7.16, 19.662], [6.087, 5.312, 15.954], [1.892, 3.542, 23.885], [7.151, 10.09, 24.261], [2.35, 2.948, 14.859], [0.946, 9.062, 16.242], [3.647, 7.65, 24.308], [3.958, 8.892, 15.776], [7.381, 3.594, 20.582], [4.614, 10.65, 16.292], [10.734, 10.258, 17.551], [5.47, 4.195, 20.314], [10.644, 2.395, 24.309], [3.646, 6.207, 22.783], [8.897, 7.321, 22.497], [2.171, 9.284, 20.462], [3.024, 1.599, 18.749], [8.895, 2.073, 22.495], [8.055, 1.524, 16.706], [0.174, 5.929, 20.63], [3.65, 10.092, 24.259], [0.149, 7.648, 24.312], [1.718, 10.442, 18.923], [9.073, 9.507, 20.134], [5.403, 10.041, 22.303], [5.396, 2.069, 22.499], [2.089, 6.123, 17.79], [8.899, 8.794, 23.885], [7.145, 6.206, 22.786], [10.06, 0.801, 20.578], [9.771, 8.693, 18.284], [3.645, 0.956, 22.782], [7.135, 4.838, 24.262], [1.902, 10.041, 22.298], [8.619, 3.349, 16.218], [5.392, 3.544, 23.887], [6.485, 0.742, 15.868], [0.304, 8.68, 20.636], [5.463, 10.211, 20.13], [8.886, 4.793, 22.304], [7.15, 7.646, 24.313], [1.892, 4.791, 22.302], [8.921, 5.192, 20.12], [10.638, 4.838, 24.258], [3.641, 4.841, 24.259], [6.927, 8.791, 19.977], [5.856, 5.193, 18.658], [2.899, 1.071, 16.859], [5.292, 7.734, 17.882], [0.207, 7.013, 16.815], [0.68, 3.119, 16.247], [8.282, 9.124, 12.906], [9.544, 5.757, 14.342], [8.771, 0.53, 18.422], [1.997, 4.857, 19.615], [8.758, 5.733, 18.125], [4.005, 6.738, 16.496], [4.606, 3.192, 13.731], [1.677, 3.042, 18.254], [8.3, 4.968, 14.035], [6.091, 5.154, 13.787], [3.903, 3.181, 19.724], [3.412, 2.311, 13.981], [9.858, 3.537, 19.567], [1.951, 7.054, 14.911], [9.323, 7.087, 15.026], [10.277, 5.947, 12.938], [2.092, 9.297, 14.382]]}, "notes_on_the_results": {"known_limit": "Where our DFT code holds a lanthanide's 4f shell in the core, it uses pslibrary's PAW files with an added f projector. That projector was set by agreement with VASP, so a repeat in VASP isn't wholly independent. "}, "run_times": ["melt and quench of 2 cells with the learned potential PET-MAD, 64 runs (166 atoms): 2,420 to 5,360 s each on 4 vCPUs (AMD EPYC, Intel Xeon).", "r²SCAN relaxation in our DFT code, 128 runs (166 atoms): 146 to 1,028 s each on 16 vCPUs (AMD EPYC, Intel Xeon).", "HSE06 single point in our DFT code, 4 runs (166 atoms): 544 to 955 s each on 16 vCPUs (AMD EPYC, Intel Xeon)."]}